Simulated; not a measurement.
{"formula": "InP", "space_group": "F-43m", "property": "a first look at the mean thermal expansion and, from orthorhombic up, each axis's", "method": {"name": "quasi-harmonic phonons in a learned potential, starting from the crystal as relaxed in r²SCAN+rVV10", "program": "the learned potential PET-OMAD", "settings": {"potential": "PET-OMAD"}, "run_in": "PET-OMAD", "by_quantity": ["bulk modulus: PET-OMAD, Reuss's bound at 300 K, on a structure that the potential relaxed and DFT didn't", "Grüneisen parameter, linear thermal expansion: PET-OMAD, quasi-harmonic to first order, on a structure that the potential relaxed and DFT didn't, at 300 K", "heat capacity: PET-OMAD, quasi-harmonic to first order, at constant pressure, on a structure that the potential relaxed and DFT didn't, at 300 K", "mean linear thermal expansion: PET-OMAD, quasi-harmonic to first order, on a structure that the potential relaxed and DFT didn't"], "in_general": "The potential, not DFT, relaxes the crystal, whose phonons are calculated with it pulled and pushed. Grüneisen's relation gives the expansion, at the volume of 0 K. A potential's phonons can change erratically with strain. Which axis expands most is often wrong. The potential gives the forces and stresses. Our own scripts relax the crystal and take its compliance and force constants by finite differences, phonopy interpolates those, and the scripts sum over the modes.", "caveats": ["This first-order formula was chosen here over the full quasi-harmonic one because it matched measured expansions better, and this crystal may have been among those compared."]}, "values": {"mean_linear_thermal_expansion_at_300_K_by_a_learned_potential_in_10⁻⁶/K": 3.7, "mean_linear_thermal_expansion_from_300_to_1000_K_by_a_learned_potential_in_10⁻⁶/K": 4.4, "mean_Grüneisen_parameter_at_300_K_by_a_learned_potential": 0.49, "thermal_pressure_coefficient_at_300_K_by_a_learned_potential_in_MPa/K": 0.72, "Reuss_bulk_modulus_at_300_K_by_a_learned_potential_in_GPa": "63.8 (and 65.0 at 0 K without vibrations)", "heat_capacity_at_constant_pressure_at_300_K_by_a_learned_potential_in_J/(K·mol_of_atoms)": 22.6, "thermal_expansion_along_a_at_300_K_by_a_learned_potential_in_10⁻⁶/K": 3.7, "thermal_expansion_along_b_at_300_K_by_a_learned_potential_in_10⁻⁶/K": 3.7, "thermal_expansion_along_c_at_300_K_by_a_learned_potential_in_10⁻⁶/K": 3.7}, "structure": {"cell": {"a": 5.886}, "sites": [["In", "4a", 0, 0, 0], ["P", "4c", 0.25, 0.25, 0.25]], "relaxed_in": "r²SCAN+rVV10", "starting_structure": "a measured one from the Crystallography Open Database"}, "notes_on_the_results": {"notes": ["Thermal expansion, quasi-harmonic to first order, in the learned potential PET-OMAD, which learned PBEsol. The potential itself relaxed the crystal, to 25.42 Å³ per atom, and every value here is for that structure, which DFT didn't relax. The phonons are on a dense mesh, with the crystal pulled and pushed a little. It leaves out electrons, spins, defects, melting and other changes of phase, and any anharmonicity beyond the modes' shift with strain.", "At 300 K the mean linear coefficient is 3.7 × 10⁻⁶/K. The mean coefficient is 0.1 at 100 K, 2.8 at 200 K, 4.1 at 400 K, 4.3 at 500 K, 4.5 at 700 K, 4.6 at 1000 K and 4.7 at 1300 K, and averages 4.4 from 300 to 1000 K. The modes and the stiffness are kept as at 0 K, so a real crystal's coefficient usually rises further when hot.", "At 300 K the coefficient is the mean Grüneisen parameter, 0.49, times the heat capacity, 1.47 J/(K cm³), over three times the bulk modulus, 64.1 GPa by Reuss's bound, all at the volume that zero-point motion gives at 0 K. The first two multiply to the thermal pressure coefficient, by which the pressure rises at fixed volume: 0.72 MPa/K.", "The lower half of the modes, at 92 cm⁻¹ on average and with 89% of their kinetic energy on In, have a Grüneisen parameter of −0.24, and add −1.0 × 10⁻⁶/K to the mean coefficient. For the upper half (314 cm⁻¹, 89% on P) those are 1.35 and 4.7.", "Modes with a negative Grüneisen parameter, which stiffen as the crystal swells, take 2.4 × 10⁻⁶/K from the mean coefficient, which is 39% of what the rest adds. They lie at 65 cm⁻¹ on average, with 86% of their kinetic energy on In.", "Zero-point motion changes the static crystal's volume by +0.39%, and warming to 300 K by a further +0.13%. That takes the bulk modulus from the static crystal's 65.0 GPa to 63.8. The heat capacity at 300 K is 22.6 J/(K·mol of atoms) at constant volume, and 22.6 at constant pressure."]}, "run_times": {"this_calculation": ["The learned potential PET-OMAD, relaxation (2 atoms): 10 s on 4 vCPUs (AMD EPYC).", "The learned potential PET-OMAD, relaxation, and quasi-harmonic phonons in supercells (2-atom unit cell): 27 s on 4 vCPUs (AMD EPYC).", "Together these used 2.5 vCPU-minutes."]}}